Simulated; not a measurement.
{"formula": "Sr4PtTi3O12", "space_group": "P4/m", "property": "lattice thermal conductivity", "of": {"temperature_K": 300}, "method": {"name": "the phonons' Boltzmann equation with three-phonon, four-phonon and isotope scattering, and wave-like tunnelling between branches, on forces from r²SCAN", "program": "The DFT code, phono3py 4.13 and FourPhonon 1.3, with our own scripts for the force constants", "known_error": "In our test of r²SCAN near 300 K on 7 crystals with such strongly damped phonons, it was typically a factor of 1.4 from the measured value, and mostly too low."}, "notes": ["The crystal is taken as perfectly ordered, and any mixing of its elements on one kind of site, as in a solid solution, would usually lower the conductivity, and greatly if their masses differ widely.", "The conductivity is a mean over directions, for the perfect lattice as it is at 0 K, whether or not that survives to this temperature.", "The force constants were fitted to the forces in 70 randomly displaced supercells, with Born charges found by perturbation theory with r²SCAN.", "The strongest bonds set the cubic forces' share, which says little of a loosely held atom.", "The carriers' medians are weighted by the heat that each mode carries, and that of the free path needn't be the product of the other two. These medians follow whichever modes still carry the heat, so more scattering can raise them.", "Branches are counted from the lowest at each wavevector.", "The phonons' mesh has 405 wavevectors, and a listed mode's share of the heat is that of all its equivalent wavevectors together. The modes nearest Γ also stand for the longer waves that the mesh misses, so their shares, and those of the lowest frequencies, depend on the mesh.", "Tunnelling between branches is in the conductivity, and is left out of the shares of the heat and of the medians.", "This cell is nearly made up of copies of a smaller one, whose branches it folds together, so tunnelling's share isn't settled. In our test, on structures that a learned potential relaxed and with its forces, practically pure MgO, Si and AlN in cells of 16 to 64 atoms got 11 to 25% less conductivity than in their own cells, and up to 22% of it counted as tunnelling, against under 1%.", "An element's sites are numbered in the order in which the structure lists them.", "Wavevectors q are in the reciprocal axes of the conventional cell.", "The values leave out spin–orbit coupling.", "The remaining notes are on the crystal's structure and ground state.", "In our tests on compounds of Rh, Ir, Pd, Pt or Au with oxygen or a halogen, the gap in r²SCAN was typically 30 to 50% narrower than HSE06's, which may itself be too wide."], "caution": "Some of these results are doubtful; see the notes after them.", "values": {"conductivity_W_per_m_K": 3.7, "conductivity_by_axis_W_per_m_K": {"a": 3.7, "b": 3.7, "c": 3.6}, "isotopically_pure_conductivity_W_per_m_K": 3.7, "conductivity_in_100_nm_grains_W_per_m_K": 3.5, "conductivity_by_axis_within_one_100_nm_grain_W_per_m_K": {"a": 3.5, "b": 3.5, "c": 3.5}, "frequency_below_which_heat_is_carried_in_100_nm_grains_cm-1": {"50%": 160, "90%": 352}, "percent_of_heat_by_the_lowest_three_branches_in_100_nm_grains": 32, "lattice_thermal_diffusivity_mm2_per_s": 1.3, "isochoric_heat_capacity_MJ_per_m3_K": 2.75, "heat_carriers": {"median_free_path_nm": 2.4, "median_speed_km_per_s": 3.1, "median_lifetime_ps": 0.77, "percent_of_heat_capacity_that_carries_half_the_heat": 8.2}, "frequency_below_which_heat_is_carried_cm-1": {"50%": 154, "90%": 346}, "percent_of_heat_by_frequency_cm-1": {"0 to 50": 14, "50 to 100": 25, "100 to 150": 10, "150 to 200": 17, "200 to 250": 12, "250 to 300": 7, "300 to 350": 5, "350 to 400": 3, "400 to 450": 2, "over 450": 4}, "percent_of_heat_by_branch": {"1": 13, "2": 14, "3": 9, "4": 3, "5": 2, "6": 1, "7 to 60": 59}, "modes_that_carry_the_most_heat": [{"branch": 3, "at": "q = (1/9, 0, 0)", "equivalent_wavevectors": 4, "frequency_cm-1": 47, "speed_km_per_s": 6.9, "lifetime_ps": 7.0, "percent_of_heat": 3.7}, {"branch": 3, "at": "q = (0, 0, 1/5)", "equivalent_wavevectors": 2, "frequency_cm-1": 63, "speed_km_per_s": 6.5, "lifetime_ps": 4.2, "percent_of_heat": 1.4}, {"branch": 2, "at": "q = (1/9, 0, 0)", "equivalent_wavevectors": 4, "frequency_cm-1": 29, "speed_km_per_s": 4.2, "lifetime_ps": 6.7, "percent_of_heat": 1.3}, {"branch": 1, "at": "q = (1/9, 0, 1/5)", "equivalent_wavevectors": 8, "frequency_cm-1": 40, "speed_km_per_s": 3.6, "lifetime_ps": 4.1, "percent_of_heat": 1.3}, {"branch": 2, "at": "q = (1/9, 1/9, 0)", "equivalent_wavevectors": 4, "frequency_cm-1": 37, "speed_km_per_s": 3.7, "lifetime_ps": 9.1, "percent_of_heat": 1.3}, {"branch": 1, "at": "q = (1/9, 1/9, 1/5)", "equivalent_wavevectors": 8, "frequency_cm-1": 47, "speed_km_per_s": 3.5, "lifetime_ps": 5.1, "percent_of_heat": 1.3}, {"branch": 2, "at": "q = (1/9, 0, 1/5)", "equivalent_wavevectors": 8, "frequency_cm-1": 43, "speed_km_per_s": 3.7, "lifetime_ps": 3.9, "percent_of_heat": 1.3}, {"branch": 3, "at": "q = (1/9, 0, 1/5)", "equivalent_wavevectors": 8, "frequency_cm-1": 70, "speed_km_per_s": 5.9, "lifetime_ps": 1.3, "percent_of_heat": 1.1}], "heat_capacity_weighted_anharmonic_linewidth_percent_of_frequency": 4.1, "cubic_forces_at_classical_thermal_displacements_percent_of_harmonic": 14, "four_phonon_percent_of_heat_carrying_phonons_scattering": 15, "tunnelling_percent_of_conductivity": null}, "structure": {"cell": {"a": 5.524, "c": 7.861}, "sites": [["Sr", "4i", 0, 0.5, 0.2533], ["Pt", "1a", 0, 0, 0], ["Ti", "1b", 0, 0, 0.5], ["Ti", "1c", 0.5, 0.5, 0], ["Ti", "1d", 0.5, 0.5, 0.5], ["O", "2g", 0, 0, 0.2536], ["O", "2h", 0.5, 0.5, 0.2508], ["O", "4j", 0.2194, 0.2879, 0], ["O", "4k", 0.2347, 0.7345, 0.5]], "relaxed_in": "r²SCAN", "starting_structure": "a guess, made by putting other elements into another crystal's structure, and relaxing or resizing it with learned potentials"}, "ground_state": {"method": "r²SCAN", "program": "dft", "energy_above_hull_meV_per_atom": 0, "magnetic_order": "none"}, "notes_on_the_results": {"notes": ["The conductivity would be 14% higher without four-phonon scattering, and 3% lower in the relaxation-time approximation.", "Our own correction for the longest sound waves, which phono3py's mesh samples poorly, gives 5% of the conductivity.", "The grains' walls are taken to scatter every phonon. The conductivity in grains includes 1.1 W/(m K) of tunnelling, which was calculated again with the walls' scattering added to the modes' widths. The values by axis within one grain include tunnelling.", "Tunnelling isn't calculated again for the mean values without four-phonon scattering and with one isotope of each element, but is held at 1.1 W/(m K).", "By the fitted force constants, the lowest optical mode at Γ is 39 cm⁻¹, with 94% of its kinetic energy on O (29% on O1 and 24% on O3); and the lowest mode of the waves that double the cell, at M, is 59 cm⁻¹, with 74% of its kinetic energy on O (21% on O1 and 20% on O3) and 26% on Sr. Under 40 cm⁻¹ the fit can be off by tens of cm⁻¹, and can hide a weak instability. A mode can be low because its atoms are heavy, so these shares needn't show which atom is held most loosely.", "At 300 K its phonons are strongly damped. Heat then also shifts their frequencies, which is left out, and can change the value by a third or more.", "A separate calculation of its harmonic spectrum, by frozen waves, found no imaginary mode at its own wavevectors.", "The remaining notes are on the crystal's structure and ground state.", "The crystal's relaxation began in space group P-1 with 20 atoms in the primitive cell, and ended within 0.03 Å of the higher symmetry of space group P4/m."]}, "run_times": {"this_property": ["Drawing of randomly displaced supercells: 2 s on 4 vCPUs (AMD EPYC).", "r²SCAN single point, 74 runs: from 11 s (60 atoms, 9 k-points) to 61 s (100 atoms, 12 k-points) on 16 vCPUs, summing to 36 min.", "r²SCAN DFPT permittivity and Born charges with their ground state (20 atoms, 64 k-points, further k-points of its own for the field's response): 2.0 min on 16 vCPUs (Intel Xeon).", "phono3py and FourPhonon, phonon Boltzmann transport with three-phonon scattering and randomly sampled four-phonon processes, after a fit of force constants to given forces (20 atoms, 405 three-phonon q-points): 6.7 min on 16 vCPUs (AMD EPYC).", "Together these used 12 vCPU-hours."]}}